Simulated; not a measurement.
{"formula": "RhPt6Zn", "space_group": "P4/mmm", "property": "relaxed structure and formation energy", "method": {"name": "r²SCAN", "program": "our DFT code", "known_error": "On alloys and other crystals with few anions or none in our tests, it missed measured formation enthalpies by 0.05 eV per atom and volumes by 1.5% on average. Its competing phases and elements may have used any of our builds. Put on one zero, their energies agreed within 0.13 meV per atom in nine of ten, but about one magnetic run in fifty ended in another state."}, "notes": ["A learned potential took the relaxation's first steps, and DFT finished it. No distortion of lower symmetry was looked for, except any that an order of spins or orbitals brings, so the crystal may be unstable against one.", "The values with spin–orbit coupling rest on a further run, with no atom moved and the spins started along c. All the others leave it out. In our tests on six compounds, our DFT code and VASP differed by 0.01 eV per atom on average in the coupling's effect on the formation energy.", "The hull is built from a list of measured and predicted phases of these elements, in the same method. Most of those were relaxed by a learned potential and then loosely by DFT, which in a few left the potential's cell as it was.", "In our tests the cohesive energies of 22 transition metals missed by 0.4 eV per atom on average, and a compound carries its elements' errors in proportion.", "The states at the Fermi level are averaged over about 0.1 eV.", "A label such as Pt1 counts that element's sites, in the structure's order.", "The formation energy is relative to fcc Rh, fcc Pt and hcp Zn.", "Our list of phases has no other structure of this formula, so none was compared.", "The magnetic orders were compared without spin–orbit coupling, which is strong on Rh, and can change which is lowest.", "r²SCAN can give a metal moments that are too large, or that the real one lacks, and can choose the wrong order."], "values": {"formation_energy_eV_per_atom": -0.194, "energy_above_hull_meV_per_atom": 14, "cohesive_energy_eV_per_atom": 5.32, "band_gap_eV": 0.0, "states_at_fermi_level_per_eV_per_atom": 0.99, "unenhanced_sommerfeld_coefficient_mJ_per_K2_per_mol_of_atoms": 2.33, "density_g_per_cm3": 18.64, "volume_Å3_per_atom": 14.91, "magnetic_order": "ferromagnetic", "kind_of_order_is_decided_in_this_method": true, "net_moment_μB_per_formula_unit": 2.61, "formation_energy_with_spin_orbit_eV_per_atom": -0.181, "band_gap_with_spin_orbit_eV": 0.0, "states_at_fermi_level_with_spin_orbit_per_eV_per_atom": 1.01, "dimensions_of_bonding": 3, "is_polar": false, "nearest_neighbours_Å": {"Pt–Pt": 2.75, "Pt–Zn": 2.75, "Rh–Pt": 2.76}, "neighbours": {"Rh": "12 Pt (4 at 2.76 and 8 at 2.77 Å) [cuboctahedron]", "Pt1": "4 Rh at 2.76 Å and 8 Pt at 2.77 Å [cuboctahedron]", "Pt2": "8 Pt at 2.75 Å and 4 Zn at 2.76 Å [cuboctahedron]", "Pt3": "8 Pt (2 at 2.75, 4 at 2.76 and 2 at 2.77 Å), 2 Zn at 2.75 Å and 2 Rh at 2.77 Å [cuboctahedron]", "Zn": "12 Pt (8 at 2.75 and 4 at 2.76 Å) [cuboctahedron]"}, "shortest_distances_of_other_pairs_Å": {"Rh–Zn": 3.9, "Rh–Rh": 3.91, "Zn–Zn": 3.91}, "lowest_mixture_of_other_formulas": [{"formula": "Pt5Zn", "space_group": "Cmmm", "share_of_atoms": 0.75, "formation_energy_eV_per_atom": -0.267, "structure_is_from": "Alexandria"}, {"formula": "RhPt", "space_group": "I4_1/amd", "share_of_atoms": 0.25, "formation_energy_eV_per_atom": -0.029, "structure_is_from": "Alexandria"}], "energy_above_that_mixture_meV_per_atom": 14}, "structure": {"cell": {"a": 3.91, "c": 7.799}, "sites": [["Rh", "1a", 0, 0, 0], ["Pt", "1c", 0.5, 0.5, 0], ["Pt", "1d", 0.5, 0.5, 0.5], ["Pt", "4i", 0, 0.5, 0.2514], ["Zn", "1b", 0, 0, 0.5]], "relaxed_in": "r²SCAN", "before_relaxation": {"source": "a calculated one from the Alexandria database", "space_group": "P4/mmm", "cell": {"a": 3.93, "c": 7.906}, "sites": [["Rh", "1a", 0, 0, 0], ["Pt", "1c", 0.5, 0.5, 0], ["Pt", "1d", 0.5, 0.5, 0.5], ["Pt", "4i", 0, 0.5, 0.2519], ["Zn", "1b", 0, 0, 0.5]]}}, "run_times": {"relaxation_and_ground_state": ["The learned potential PET-MAD, first guess at the structure, which DFT may not use (8 atoms): 9 s on 4 vCPUs (Intel Xeon).", "Our DFT code, r²SCAN single point, 11 runs: from 5 s (8 atoms, 72 k-points, spin-polarised) to 30 s (16 atoms, 192 k-points, spin-polarised, light settings) on 4 vCPUs (AMD EPYC), summing to 3.6 min.", "Our DFT code, r²SCAN single point, 5 runs (spin-polarised): from 14 s (16 atoms, 192 k-points, light settings) to 60 s (32 atoms, 196 k-points) on 16 vCPUs (AMD EPYC), summing to 2.4 min.", "Our DFT code, r²SCAN relaxation, 5 runs (spin-polarised): from 11 s (8 atoms, 294 k-points, 5 steps) to 98 s (32 atoms, 196 k-points, 4 steps) on 16 vCPUs (AMD EPYC), summing to 3.0 min.", "Our DFT code, r²SCAN single point with band energies (8 atoms, 784 k-points, bands at 186 k-points, spin-polarised): 12 s on 16 vCPUs (AMD EPYC).", "Our DFT code, r²SCAN single point with density of states (8 atoms, 144 k-points, 1,152-point k-mesh for the density of states, spin-polarised): 16 s on 4 vCPUs (AMD EPYC).", "Our DFT code, r²SCAN+SOC single point with density of states (8 atoms, 144 k-points, 1,152-point k-mesh for the density of states): 27 s on 16 vCPUs (AMD EPYC).", "Together these used 1.9 vCPU-hours."]}}